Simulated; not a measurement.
{"material": "KNb₀.₇₅Sb₀.₂₅O₃/PbTiO₃ on PbTiO₃(001)", "family": "junctions of perovskite oxides", "design": {"substrate": "PbTiO3", "face": "001", "first": "KNb0.75Sb0.25O3", "second": "PbTiO3"}, "junction": "KNb₀.₇₅Sb₀.₂₅O₃/PbTiO₃ on PbTiO₃(001)", "structure": "perovskite", "substrate": "PbTiO₃", "face": "(001)", "method": {"program": "dft", "version": "0.2.0 for most permittivities and relaxations of superlattices", "settings": "PAW at 520 eV. Each layer is relaxed in r²SCAN as a strained bulk crystal. Its band edges are those of a dielectric-dependent hybrid, which is PBE0 with its share of exact exchange set once to the inverse of the layer's electronic permittivity in r²SCAN. r²SCAN adds the shifts from a finer k-mesh and from spin–orbit coupling. The potentials at the atoms of an r²SCAN superlattice line up the two layers, whose middles are held while the interfaces relax, and the barriers are the mean of its two interfaces'."}, "check_against_measurements": {"summary": "The barrier for holes was compared with five measured junctions (Schafranek et al., 2011; Treske et al., 2015; Baniecki et al., 2017; Kim et al., 2019; Hoffmann et al., 2026), which are too few for a verdict. Two of the five are photoemission values that their authors think 0.3 and 0.4 eV too small, and two more junctions were left out since laboratories disagree. Its mean error was 0.58 eV in a value, more than the measured values' mean size of 0.34 eV, and 0.43 eV in a change between two junctions, which beats predicting no change (0.73 eV) only through one of the five. Two barriers calculated as 1.1 eV were measured as 0.16 and 0.30 eV, and one calculated as −0.54 eV as 0.15 eV. HSE06, which hadn't been chosen beforehand, did better on the same five, with 0.37 eV in a value and 0.16 eV in a change. The barrier for electrons did worse than predicting no change, with a mean error of 1.2 eV on six junctions, whose values were derived from valence offsets and gaps, or from tunnelling fits that their authors call underestimates (Kim et al., 2017 and 2019; Cho et al., 2021). Alloys and the gaps are unchecked.", "properties": {"barrier for holes": {"bar": "missed, with too few cases, an error in a change of 0.43 eV, against a bar of 0.35 and 0.73 for predicting no change, and an error in a value of 0.58 eV, against a bar of 0.17", "least_change_taken_as_resolved": "0.75 eV"}}, "failed": {"barrier for electrons": "an error in a change of 0.83 eV, against a bar of 0.13 and 0.27 for predicting no change"}}, "warnings": "An alloy is one small ordered cell, the interfaces are undoped, and the atoms don't vibrate. Whether a layer could be grown, or would relax its strain, separate or take another structure, is untested. Each bulk layer keeps a centre of inversion, so a ferroelectric is calculated unpolarised. The superlattice's free planes can polarise. In five junctions with a titanate, barring their moves in the plane changed the r²SCAN line-up by up to 0.05 eV. Relaxed in the DFT code's r²SCAN, eleven alloys' lattice constants lay from 0.1% below to 0.8% above the interpolated ones, so an alloy's strains can be out by that much. Two B cations in equal amounts are in rock-salt order, whose gap may be far from a random alloy's. The layers share an AO plane at one interface and a BO₂ plane at the other, and the barriers are the mean of the two. Those planes leave no charge even where the cations' valences differ, so any electron gas is left out.", "definitions": "The barrier for electrons is the second layer's conduction edge less the first's, and that for holes is the first's valence edge less the second's. Of the four methods, the last is the result, and the only one that the check against measurements speaks of. The substrate only sets the lattice in the plane. Strain is positive under tension, against a lattice that in an alloy is interpolated linearly between calculated ones.", "barriers_from_the_first_layer_into_the_second_eV": {"r²SCAN": {"electrons": 0.545, "holes": -0.767}, "HSE06": {"electrons": 0.794, "holes": -1.106}, "dielectric-dependent hybrid": {"electrons": 0.522, "holes": -1.333}, "that hybrid with spin–orbit coupling": {"electrons": 0.486, "holes": -1.322}}, "calculated_alignment": "staggered (type II)", "layers": [{"material": "KNb₀.₇₅Sb₀.₂₅O₃", "is_an_ordered_model_of_an_alloy": true, "strains_along_the_cell_vectors_in_the_plane_percent": [-1.35, -1.35], "principal_strains_in_the_plane_percent": [-1.35, -1.35], "strain_along_the_growth_percent": 0.49, "mean_bonds_A": {"Nb–O": 1.98, "Sb–O": 1.979}, "mean_B_O_B_angles_degrees": {"in the plane": 180.0, "across the plane": 180.0}, "electronic_permittivity_r2scan": 5.0, "share_of_exact_exchange": 0.2, "orbitals_of_the_edges_r2scan": {"valence": {"O 2p": 1.0}, "conduction": {"Nb 4d": 1.0}}, "gap_eV": {"r²SCAN": 2.091, "HSE06": 2.993, "dielectric-dependent hybrid": 3.311, "that hybrid with spin–orbit coupling": 3.302}, "structure_before_relaxing_A": {"symbols": ["O", "O", "O", "O", "O", "O", "O", "O", "O", "O", "O", "O", "Nb", "Nb", "Nb", "Sb", "K", "K", "K", "K"], "cell": [[5.564, 0.0, 0.0], [0.0, 5.564, 0.0], [0.0, 0.0, 8.04119]], "positions": [[1.2519, 1.5301, -0.201034], [4.0339, 1.2519, 0.201034], [1.5301, 4.3121, -0.201034], [4.3121, 4.0339, 0.201034], [0.278194, 0.0, 2.010298], [2.503806, 2.782, 2.010298], [1.2519, 1.5301, 4.221629], [4.0339, 1.2519, 3.819561], [1.5301, 4.3121, 4.221629], [4.3121, 4.0339, 3.819561], [-0.278194, 0.0, 6.030893], [3.060194, 2.782, 6.030893], [0.0, 0.0, 0.0], [2.782, 2.782, 0.0], [0.0, 0.0, 4.020595], [2.782, 2.782, 4.020595], [2.782, 0.0, 2.010298], [0.0, 2.782, 2.010298], [2.782, 0.0, 6.030893], [0.0, 2.782, 6.030893]]}, "structure_after_relaxing_A": {"symbols": ["O", "O", "O", "O", "O", "O", "O", "O", "O", "O", "O", "O", "Nb", "Nb", "Nb", "Sb", "K", "K", "K", "K"], "cell": [[5.564, 0.0, 0.0], [0.0, 5.564, 0.0], [-7e-06, -3.8e-05, 8.015086]], "positions": [[1.391101, 1.391465, 8.015119], [4.172508, 1.391097, -3.4e-05], [1.391485, 4.172864, 8.01512], [4.172892, 4.172497, -3.3e-05], [-3e-05, 5e-06, 2.003543], [2.782045, 2.781991, 2.004143], [1.391788, 1.39162, 4.007489], [4.172356, 1.391775, 4.007598], [1.391637, 4.172187, 4.007488], [4.172205, 4.172341, 4.007598], [5.564023, -4.4e-05, 6.011543], [2.781948, 2.781971, 6.010943], [0.0, 0.0, 0.0], [2.782, 2.782, 0.0], [-4e-06, -1.9e-05, 4.007543], [2.781996, 2.781981, 4.007543], [2.782024, 5e-06, 1.999105], [-2.7e-05, 2.782015, 1.999112], [2.781969, -4.3e-05, 6.015982], [2e-05, 2.781947, 6.015974]]}}, {"material": "PbTiO₃", "is_an_ordered_model_of_an_alloy": false, "strains_along_the_cell_vectors_in_the_plane_percent": [0.0, 0.0], "principal_strains_in_the_plane_percent": [-0.0, -0.0], "strain_along_the_growth_percent": -0.04, "mean_bonds_A": {"Ti–O": 1.969}, "mean_B_O_B_angles_degrees": {"in the plane": 175.1, "across the plane": 173.2}, "electronic_permittivity_r2scan": 7.59, "share_of_exact_exchange": 0.132, "orbitals_of_the_edges_r2scan": {"valence": {"O 2p": 0.735, "Pb 6s": 0.264}, "conduction": {"Ti 3d": 0.999}}, "gap_eV": {"r²SCAN": 1.869, "HSE06": 2.681, "dielectric-dependent hybrid": 2.5, "that hybrid with spin–orbit coupling": 2.467}, "structure_before_relaxing_A": {"symbols": ["O", "O", "O", "O", "O", "O", "O", "O", "O", "O", "O", "O", "Ti", "Ti", "Ti", "Ti", "Pb", "Pb", "Pb", "Pb"], "cell": [[5.564, 0.0, 0.0], [0.0, 5.564, 0.0], [0.0, 0.0, 7.869]], "positions": [[1.2519, 1.5301, -0.196717], [4.0339, 1.2519, 0.196717], [1.5301, 4.3121, -0.196717], [4.3121, 4.0339, 0.196717], [0.278211, 0.0, 1.96725], [2.503789, 2.782, 1.96725], [1.2519, 1.5301, 4.131217], [4.0339, 1.2519, 3.737783], [1.5301, 4.3121, 4.131217], [4.3121, 4.0339, 3.737783], [-0.278211, 0.0, 5.90175], [3.060211, 2.782, 5.90175], [0.0, 0.0, 0.0], [2.782, 2.782, 0.0], [0.0, 0.0, 3.9345], [2.782, 2.782, 3.9345], [2.782, 0.0, 1.96725], [0.0, 2.782, 1.96725], [2.782, 0.0, 5.90175], [0.0, 2.782, 5.90175]]}, "structure_after_relaxing_A": {"symbols": ["O", "O", "O", "O", "O", "O", "O", "O", "O", "O", "O", "O", "Ti", "Ti", "Ti", "Ti", "Pb", "Pb", "Pb", "Pb"], "cell": [[5.564, 0.0, 0.0], [0.0, 5.564, 0.0], [0.0, 0.0, 7.865504]], "positions": [[1.386644, 1.395378, 7.780727], [4.168644, 1.386622, 0.084777], [1.395356, 4.177378, 7.780727], [4.177356, 4.168622, 0.084777], [0.11745, 0.000307, 1.966376], [2.66455, 2.782307, 1.966376], [1.386644, 1.395378, 4.017528], [4.168644, 1.386622, 3.847975], [1.395356, 4.177378, 4.017528], [4.177356, 4.168622, 3.847975], [5.44655, -0.000307, 5.899128], [2.89945, 2.781693, 5.899128], [-0.0, 0.0, 0.0], [2.782, 2.782, 0.0], [-0.0, 0.0, 3.932752], [2.782, 2.782, 3.932752], [2.786169, -0.000458, 1.966376], [-0.004169, 2.781542, 1.966376], [2.777831, 0.000458, 5.899128], [0.004169, 2.782458, 5.899128]]}}], "superlattice": {"thicknesses_A": {"KNb₀.₇₅Sb₀.₂₅O₃": 22.0, "PbTiO₃": 25.6}, "atoms_held": [1, 3, 6, 8, 11, 14, 17, 20, 23, 26, 29, 31, 34, 36, 39, 42, 45, 48, 51, 53, 56, 59, 63, 66, 70, 73, 76, 79, 82, 85, 89, 92, 95, 98, 102, 105, 108, 111, 115, 118], "structure_before_relaxing_A": {"symbols": ["O", "O", "O", "O", "O", "O", "O", "O", "O", "O", "O", "O", "O", "O", "O", "O", "O", "O", "O", "O", "O", "O", "O", "O", "O", "O", "O", "O", "O", "O", "O", "O", "O", "Nb", "Nb", "Nb", "Nb", "Nb", "Nb", "Nb", "Nb", "Sb", "Sb", "Sb", "K", "K", "K", "K", "K", "K", "K", "K", "K", "K", "K", "O", "O", "O", "O", "O", "O", "O", "O", "O", "O", "O", "O", "O", "O", "O", "O", "O", "O", "O", "O", "O", "O", "O", "O", "O", "O", "O", "O", "O", "O", "O", "O", "O", "O", "O", "O", "O", "O", "O", "Ti", "Ti", "Ti", "Ti", "Ti", "Ti", "Ti", "Ti", "Ti", "Ti", "Ti", "Ti", "Ti", "Pb", "Pb", "Pb", "Pb", "Pb", "Pb", "Pb", "Pb", "Pb", "Pb", "Pb", "Pb", "Pb"], "cell": [[5.564, 0.0, 0.0], [0.0, 5.564, 0.0], [-1.9e-05, -0.000104, 47.604374]], "positions": [[1.391108, 1.391503, 3.3e-05], [1.391101, 1.391465, 8.015119], [1.391094, 1.391427, 16.030205], [4.172501, 1.391059, 8.015052], [4.172494, 1.391021, 16.030138], [1.391492, 4.172902, 3.4e-05], [1.391485, 4.172864, 8.01512], [1.391478, 4.172826, 16.030206], [4.172885, 4.172459, 8.015053], [4.172878, 4.172421, 16.030139], [5.56397, 5e-06, 2.003543], [5.563963, 5.563967, 10.018629], [5.563956, 5.563929, 18.033715], [2.782045, 2.781991, 2.004143], [2.782038, 2.781953, 10.019229], [2.782031, 2.781915, 18.034315], [1.391788, 1.39162, 4.007489], [1.391781, 1.391582, 12.022575], [1.391774, 1.391544, 20.037661], [4.172356, 1.391775, 4.007598], [4.172349, 1.391737, 12.022684], [4.172342, 1.391699, 20.03777], [1.391637, 4.172187, 4.007488], [1.39163, 4.172149, 12.022574], [1.391623, 4.172111, 20.03766], [4.172205, 4.172341, 4.007598], [4.172198, 4.172303, 12.022684], [4.172191, 4.172265, 20.03777], [2.3e-05, 5.563956, 6.011543], [1.6e-05, 5.563918, 14.026629], [2.781948, 2.781971, 6.010943], [2.781941, 2.781933, 14.026029], [2.781934, 2.781895, 22.041115], [0.0, 0.0, -0.0], [5.563993, 5.563962, 8.015086], [5.563986, 5.563924, 16.030172], [2.781993, 2.781962, 8.015086], [2.781986, 2.781924, 16.030172], [5.563996, 5.563981, 4.007543], [5.563989, 5.563943, 12.022629], [5.563982, 5.563905, 20.037715], [2.781996, 2.781981, 4.007543], [2.781989, 2.781943, 12.022629], [2.781982, 2.781905, 20.037715], [2.782024, 5e-06, 1.999105], [2.782017, 5.563967, 10.014191], [2.78201, 5.563929, 18.029277], [5.563973, 2.782015, 1.999112], [5.563966, 2.781977, 10.014198], [5.563959, 2.781939, 18.029284], [2.781969, 5.563957, 6.015982], [2.781962, 5.563919, 14.031068], [2e-05, 2.781947, 6.015974], [1.3e-05, 2.781909, 14.03106], [6e-06, 2.781871, 22.046146], [1.386625, 1.395273, 23.923086], [1.386625, 1.395274, 31.78859], [1.386625, 1.395274, 39.654094], [4.168625, 1.386517, 24.09264], [4.168625, 1.386517, 31.958144], [4.168625, 1.386517, 39.823648], [4.168644, 1.386622, 0.084777], [1.395337, 4.177274, 23.923086], [1.395337, 4.177274, 31.78859], [1.395337, 4.177274, 39.654094], [4.177337, 4.168518, 24.09264], [4.177337, 4.168518, 31.958144], [4.177337, 4.168517, 39.823648], [4.177356, 4.168622, 0.084777], [0.117431, 0.000203, 25.974239], [0.117431, 0.000203, 33.839743], [0.117431, 0.000203, 41.705247], [2.664531, 2.782202, 25.974239], [2.664531, 2.782202, 33.839743], [2.664531, 2.782202, 41.705247], [1.386625, 1.395274, 28.025391], [1.386625, 1.395274, 35.890895], [1.386625, 1.395274, 43.756399], [4.168625, 1.386517, 27.855838], [4.168625, 1.386517, 35.721342], [4.168625, 1.386517, 43.586846], [1.395337, 4.177274, 28.025391], [1.395337, 4.177274, 35.890895], [1.395337, 4.177274, 43.756399], [4.177337, 4.168518, 27.855838], [4.177337, 4.168518, 35.721342], [4.177337, 4.168518, 43.586846], [5.446531, 5.563589, 22.041487], [5.446531, 5.563589, 29.906991], [5.446531, 5.563589, 37.772495], [5.446531, 5.563589, 45.637999], [2.899431, 2.781588, 29.906991], [2.899431, 2.781588, 37.772495], [2.899431, 2.781588, 45.637999], [5.563981, 5.563896, 24.007863], [5.563981, 5.563896, 31.873367], [5.563981, 5.563896, 39.738871], [2.781981, 2.781895, 24.007863], [2.781981, 2.781895, 31.873367], [2.781981, 2.781895, 39.738871], [2.782, 2.782, 0.0], [5.563981, 5.563896, 27.940615], [5.563981, 5.563896, 35.806119], [5.563981, 5.563896, 43.671623], [2.781981, 2.781895, 27.940615], [2.781981, 2.781895, 35.806119], [2.781981, 2.781895, 43.671623], [2.78615, 5.563438, 25.974239], [2.78615, 5.563438, 33.839743], [2.78615, 5.563438, 41.705247], [5.559812, 2.781437, 25.974239], [5.559812, 2.781438, 33.839743], [5.559812, 2.781437, 41.705247], [2.777812, 0.000354, 22.041487], [2.777812, 0.000354, 29.906991], [2.777812, 0.000354, 37.772495], [2.777812, 0.000354, 45.637999], [0.00415, 2.782354, 29.906991], [0.00415, 2.782353, 37.772495], [0.00415, 2.782354, 45.637999]]}, "structure_after_relaxing_A": {"symbols": ["O", "O", "O", "O", "O", "O", "O", "O", "O", "O", "O", "O", "O", "O", "O", "O", "O", "O", "O", "O", "O", "O", "O", "O", "O", "O", "O", "O", "O", "O", "O", "O", "O", "Nb", "Nb", "Nb", "Nb", "Nb", "Nb", "Nb", "Nb", "Sb", "Sb", "Sb", "K", "K", "K", "K", "K", "K", "K", "K", "K", "K", "K", "O", "O", "O", "O", "O", "O", "O", "O", "O", "O", "O", "O", "O", "O", "O", "O", "O", "O", "O", "O", "O", "O", "O", "O", "O", "O", "O", "O", "O", "O", "O", "O", "O", "O", "O", "O", "O", "O", "O", "Ti", "Ti", "Ti", "Ti", "Ti", "Ti", "Ti", "Ti", "Ti", "Ti", "Ti", "Ti", "Ti", "Pb", "Pb", "Pb", "Pb", "Pb", "Pb", "Pb", "Pb", "Pb", "Pb", "Pb", "Pb", "Pb"], "cell": [[5.564, 0.0, 0.0], [0.0, 5.564, 0.0], [-1.9e-05, -0.000104, 47.604374]], "positions": [[1.394076, 1.399841, -0.054662], [1.391101, 1.391465, 8.015119], [1.392314, 1.391814, 16.027457], [4.172501, 1.391059, 8.015052], [4.172465, 1.392507, 16.030478], [1.404267, 4.167171, -0.054796], [1.391485, 4.172864, 8.01512], [1.391714, 4.171312, 16.027546], [4.172885, 4.172459, 8.015053], [4.171693, 4.17199, 16.030487], [5.575855, -0.002474, 2.011267], [5.563963, 5.563967, 10.018629], [5.569114, 5.563804, 18.027251], [2.767603, 2.779706, 2.008455], [2.782038, 2.781953, 10.019229], [2.776859, 2.781698, 18.034772], [1.388819, 1.387886, 4.016709], [1.391781, 1.391582, 12.022575], [1.397166, 1.386305, 20.043114], [4.173196, 1.388171, 4.007676], [4.172349, 1.391737, 12.022684], [4.169202, 1.386691, 20.026242], [1.388303, 4.172127, 4.016781], [1.39163, 4.172149, 12.022574], [1.39781, 4.177635, 20.043144], [4.172761, 4.172793, 4.007749], [4.172198, 4.172303, 12.022684], [4.169835, 4.176005, 20.026169], [-0.002589, 5.563006, 6.013775], [1.6e-05, 5.563918, 14.026629], [2.783653, 2.781044, 6.009275], [2.781941, 2.781933, 14.026029], [2.800392, 2.781574, 22.014329], [-0.007176, -0.002914, 0.055012], [5.563993, 5.563962, 8.015086], [5.564368, 5.563661, 16.038611], [2.781993, 2.781962, 8.015086], [2.78166, 2.781655, 16.026393], [5.56412, 5.562232, 4.032502], [5.563989, 5.563943, 12.022629], [5.563218, 5.563687, 20.049499], [2.780518, 2.780238, 4.000938], [2.781989, 2.781943, 12.022629], [2.783643, 2.781677, 20.031063], [2.780566, -0.00246, 1.985911], [2.782017, 5.563967, 10.014191], [2.782227, 5.56363, 18.025554], [5.562704, 2.779413, 1.985918], [5.563966, 2.781977, 10.014198], [5.564446, 2.78166, 18.027158], [2.781871, 5.563111, 6.017957], [2.781962, 5.563919, 14.031068], [-0.000699, 2.781072, 6.017963], [1.3e-05, 2.781909, 14.03106], [-7.6e-05, 2.781507, 22.09187], [1.415955, 1.366686, 24.000064], [1.386625, 1.395274, 31.78859], [1.344788, 1.431716, 39.66285], [4.156021, 1.369809, 24.054624], [4.168625, 1.386517, 31.958144], [4.131054, 1.344979, 39.806738], [4.159329, 1.390354, -0.010957], [1.414461, 4.195187, 24.000213], [1.395337, 4.177274, 31.78859], [1.43143, 4.217642, 39.662536], [4.155008, 4.194581, 24.054501], [4.177337, 4.168518, 31.958144], [4.21741, 4.131403, 39.806613], [4.170972, 4.154952, -0.01117], [0.059705, -0.000378, 25.980429], [0.117431, 0.000203, 33.839743], [0.08475, -0.002253, 41.700477], [2.720465, 2.781881, 25.967394], [2.664531, 2.782202, 33.839743], [2.693005, 2.780966, 41.693716], [1.390948, 1.392514, 28.002819], [1.386625, 1.395274, 35.890895], [1.444176, 1.33198, 43.711738], [4.17641, 1.394845, 27.883703], [4.168625, 1.386517, 35.721342], [4.227654, 1.439765, 43.616706], [1.390465, 4.17056, 28.0032], [1.395337, 4.177274, 35.890895], [1.335706, 4.117131, 43.71233], [4.175705, 4.169317, 27.883563], [4.177337, 4.168518, 35.721342], [4.121499, 4.223909, 43.617068], [5.543588, 5.56346, 22.023874], [5.462928, 5.563751, 29.908008], [5.446531, 5.563589, 37.772495], [5.515146, 5.561413, 45.621346], [2.882552, 2.781792, 29.90606], [2.899431, 2.781588, 37.772495], [2.834054, 2.779263, 45.629926], [5.566211, 5.563076, 24.024746], [5.563981, 5.563896, 31.873367], [5.560464, 5.563329, 39.723092], [2.770531, 2.781252, 24.016844], [2.781981, 2.781895, 31.873367], [2.7874, 2.781143, 39.755777], [2.78226, 2.779204, 0.092626], [5.559268, 5.564243, 27.946249], [5.563981, 5.563896, 35.806119], [5.56363, 5.560688, 43.637235], [2.788272, 2.78227, 27.94717], [2.781981, 2.781895, 35.806119], [2.77556, 2.77828, 43.711353], [2.783668, 5.563819, 25.984445], [2.78615, 5.563438, 33.839743], [2.782155, 5.560763, 41.695961], [5.559748, 2.781711, 25.968139], [5.559812, 2.781438, 33.839743], [5.570356, 2.779757, 41.695806], [2.786424, -0.000367, 22.247085], [2.77461, 0.000573, 29.913307], [2.777812, 0.000354, 37.772495], [2.774746, -0.005412, 45.607999], [0.007628, 2.782619, 29.904208], [0.00415, 2.782353, 37.772495], [-0.010645, 2.777177, 45.607893]]}}, "run_times": ["r²SCAN relaxation of a strained layer in the DFT code, 4 runs (20 atoms): 27 to 49 s each on 16 vCPUs (AMD EPYC).", "r²SCAN bands and permittivity of a strained layer in the DFT code, 2 runs (20 atoms): 48 to 102 s each on 16 vCPUs (AMD EPYC, Intel Xeon).", "r²SCAN, HSE06, dielectric-dependent hybrid and spin–orbit levels of a strained layer in the DFT code, 2 runs (20 atoms): 74 to 115 s each on 16 vCPUs (AMD EPYC).", "r²SCAN relaxation of the superlattice (120 atoms): 340 s on 16 vCPUs (AMD EPYC)."]}